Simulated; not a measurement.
{"formula": "Rb2CrCl5", "space_group": "P4/mmm", "property": "Bader charges", "method": {"name": "r²SCAN+U+rVV10 (U = 1 eV on Cr), with Bader's analysis of the density", "program": "our DFT code", "known_error": "In our tests on over 100 crystals, our DFT code's and VASP's mean charges of an element differed by 0.01 e in the median, and by about 0.3 e at most, in perchlorates, where our DFT code's match a calculation with all the electrons."}, "notes": ["A Bader charge is not an oxidation state: in a salt it's usually smaller, and in an alloy it also counts how the atoms share the space.", "Our own script averages the atoms' charges, and gives any maximum of the density on a bond between two like atoms of a non-metal or metalloid to those atoms.", "The remaining notes are on the crystal's structure and ground state.", "In our tests on five chlorides and bromides, the gap in r²SCAN with a U was up to 1.5 eV too narrow.", "r²SCAN+U+rVV10 can choose the wrong magnetic order, or give one to a crystal that really has none."], "structure": {"cell": {"a": 7.01, "c": 4.745}, "sites": [["Rb", "2e", 0, 0.5, 0.5], ["Cr", "1a", 0, 0, 0], ["Cl", "1b", 0, 0, 0.5], ["Cl", "4j", 0.2366, 0.2366, 0]], "relaxed_in": "r²SCAN+U+rVV10 (U = 1 eV on Cr)", "starting_structure": "a guess, made by putting other elements into a structure that a learned potential had relaxed, and scaling its cell"}, "values": {"mean_charges_e": {"Rb": 0.88, "Cr": 1.67, "Cl": -0.69}, "mean_basin_volumes_Å3": {"Rb": 27.3, "Cr": 9.0, "Cl": 30.2}}, "ground_state": {"method": "r²SCAN+U+rVV10", "program": "our DFT code", "energy_above_hull_meV_per_atom": 36, "magnetic_order": "antiferromagnetic"}, "notes_on_the_results": {"notes": ["The basins leave out 8% of the cell, where the density is under 0.001 electrons per bohr³."]}, "run_times": {"this_property": ["Our DFT code, r²SCAN+U+rVV10 single point with Bader charges (16 atoms, 96 k-points, spin-polarised): 31 s on 16 vCPUs (Intel Xeon)."]}}